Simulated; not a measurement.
{"formula": "Ta3Mo5", "space_group": "P2/m", "property": "plasma frequency and Fermi velocity", "method": {"name": "r²SCAN", "program": "The DFT code and BoltzTraP2 26.3.1", "known_error": "In our tests on 28 metals, its plasma frequencies missed the measured ones by 13% in the median and were mostly too high, most of all in the magnets Fe and FeSn, at 1.7 and 2.6 times the measured."}, "notes": ["BoltzTraP2 interpolated the bands from 3259 irreducible k-points. The sums over the Fermi surface are at 300 K, without spin–orbit coupling. The plasma frequency is Drude's, unscreened. All electrons are taken to have one mean free path λ, which isn't calculated. Correlations that make electrons heavier are left out."], "structure": {"cell": {"a": 5.348, "b": 4.513, "c": 5.515, "beta": 99.6}, "sites": [["Ta", "1a", 0, 0, 0], ["Ta", "2n", 0.2419, 0.5, 0.371], ["Mo", "1c", 0, 0, 0.5], ["Mo", "2m", 0.4907, 0, 0.7463], ["Mo", "2n", 0.2597, 0.5, 0.8761]], "relaxed_in": "r²SCAN", "starting_structure": "a calculated one from the Alexandria database"}, "values": {"plasma_frequency_eV": 5.99, "rms_fermi_velocity_1e5_m_per_s": 6.78, "resistivity_times_mean_free_path_1e-16_ohm_m2": 10.1, "lowest_plasma_frequency_eV": 5.58, "highest_plasma_frequency_eV": 6.36, "resistivity_times_mean_free_path_along_best_axis_1e-16_ohm_m2": 8.75, "resistivity_times_mean_free_path_along_worst_axis_1e-16_ohm_m2": 11.4}, "ground_state": {"method": "r²SCAN", "program": "dft", "energy_above_hull_meV_per_atom": 14, "magnetic_order": "none"}, "notes_on_the_results": {"notes": ["The plasma frequency is 6.36 eV along c, 6.00 along b and 5.58 normal to the bc plane, with a root mean square of 5.99. On their own k-mesh, these sums have 0.49 states per eV and atom at the Fermi level.", "The resistivity times λ is 8.75 × 10⁻¹⁶ Ω m² at 4° from the normal to the ab plane, 10.6 along b and 11.4 at 4° from a, with a harmonic mean of 10.1.", "The remaining notes are on the crystal's structure and ground state.", "Another structure of this formula, one from Alexandria in space group Immm, lies 10 meV per atom below the crystal."]}, "run_times": {"this_property": ["r²SCAN single point with band energies, 9 runs (8 atoms, 336 k-points): from 7 s (bands at 320 k-points) to 32 s (bands at 1,086 k-points) on 16 vCPUs, summing to 2.6 min.", "BoltzTraP2, band interpolation and Boltzmann transport, 3 runs (8 atoms, 8 bands): from 7 s (165 irreducible k-points) to 12 s (1,152 irreducible k-points) on 4 vCPUs (AMD EPYC), summing to 28 s.", "BoltzTraP2, band interpolation and Boltzmann transport (8 atoms, 8 bands, 3,259 irreducible k-points): 26 s on 32 vCPUs (AMD EPYC).", "Together these used 57 vCPU-minutes."]}}